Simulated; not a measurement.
{"series": "Knocking F, kicked with any ligands of its own, off Si(100)-(2×1), with one H on each dimer atom, along the normal, after a modification (added HF)", "what_changes": "the coverage, and with it the site", "about": "These values are gathered from the members' own records, and the series may have further members that aren't given here. A pair of members is compared in the methods that have both. The methods disagree on it if two put it in opposite orders, each by more than any stated margin, and it's otherwise too close to tell if one is within that margin. Signs are counted likewise. A percentage is null where the mean size is within the margin. Agreement between methods doesn't show that they're right.", "quantities": [{"quantity": "the least kick that takes it off, in eV", "methods_and_checks": ["Molecular dynamics in r²SCAN in VASP, on few k-points, with each threshold found to within 3%. Where surfaces are compared, each has one site, chosen for its few bonds to the host, and beside a foreign atom if any is. It needn't be the easiest site. A group's atoms all get the same velocity, and the threshold for a recoil of just one of them could be quite different. A sample was searched again in other functionals. Three thresholds in r²SCAN were checked against electron-beam damage. A threshold's largest part is the energy to free an atom, which was checked by 24 elements' cohesive energies, without zero-point or spin–orbit terms. In r²SCAN those are a mean of 0.36 eV (6%) off, and the differences between elements 0.51 eV (25%), of which 94% have the right sign. The three thresholds meet the marks that were set beforehand, but those differences miss theirs, of 20%, so a comparison between elemental solids is rough."], "members": [{"member": "1 in the cell, or 0.8 per nm²: F from atom 80, with 1 bond to Si", "r²SCAN": 7.21}, {"member": "2 in the cell, or 1.7 per nm²: F from atom 75, with 1 bond to Si", "r²SCAN": 7.68}, {"member": "3 in the cell, or 2.5 per nm²: F from atom 78, with 1 bond to Si", "note": "F₃Si leaves. Its own record lists doubts.", "r²SCAN": 4.98}, {"member": "4 in the cell, or 3.4 per nm²: F from atom 78, with 1 bond to Si", "note": "F₃Si leaves. Its own record lists doubts.", "r²SCAN": 5.85}, {"member": "6 in the cell, or 5.1 per nm²: F from atom 87, with 1 bond to Si", "note": "F₃Si leaves. Its own record lists doubts.", "r²SCAN": 7.79, "PBEsol": 8.97, "RPBE": 6.54}]}, {"quantity": "the frozen removal energy, in eV", "methods_and_checks": ["In VASP, on few k-points. The energy to take the kicked atoms far away with every atom frozen, theirs and the slab's, as single points on the r²SCAN structure. The slab and the free atoms are each neutral, and each the lowest that a few starting spins led to. The other methods start from r²SCAN's electronic states, and only rVV10 has long-range dispersion. Nothing relaxes, so it's more than a desorption energy. It can't be measured."], "members": [{"member": "1 in the cell, or 0.8 per nm²: F from atom 80, with 1 bond to Si", "r²SCAN": 5.96, "r²SCAN+rVV10": 6.0, "PBEsol": 6.33, "RPBE": 5.72, "HSE06": 5.86}, {"member": "2 in the cell, or 1.7 per nm²: F from atom 75, with 1 bond to Si", "r²SCAN": 6.28, "r²SCAN+rVV10": 6.33, "PBEsol": 6.61, "RPBE": 5.98, "HSE06": 6.16}, {"member": "3 in the cell, or 2.5 per nm²: F from atom 78, with 1 bond to Si", "note": "Its own record lists doubts.", "r²SCAN": 6.64, "r²SCAN+rVV10": 6.69, "PBEsol": 6.94, "RPBE": 6.3, "HSE06": 6.5}, {"member": "4 in the cell, or 3.4 per nm²: F from atom 78, with 1 bond to Si", "note": "Its own record lists doubts.", "r²SCAN": 6.74, "r²SCAN+rVV10": 6.77, "PBEsol": 7.03, "RPBE": 6.41, "HSE06": 6.6}, {"member": "6 in the cell, or 5.1 per nm²: F from atom 87, with 1 bond to Si", "note": "Its own record lists doubts.", "r²SCAN": 6.75, "r²SCAN+rVV10": 6.79, "PBEsol": 7.05, "RPBE": 6.43, "HSE06": 6.61}], "agreement": {"margin": 0.1, "all methods": {"on_each_member's_sign": {"agree": 5, "disagree": 0}, "on_each_pair's_order": {"agree": 7, "disagree": 0, "too_close_to_tell": 3}}, "r²SCAN+rVV10 against r²SCAN": {"on_each_member's_sign": {"agree": 5, "disagree": 0}, "on_each_pair's_order": {"agree": 7, "disagree": 0, "too_close_to_tell": 3}, "mean_difference": 0.042, "mean_absolute_difference_as_percent_of_the_mean_size": 0.6, "mean_absolute_difference_in_changes_between_members_as_percent_of_their_mean_size": 2.5}, "PBEsol against r²SCAN": {"on_each_member's_sign": {"agree": 5, "disagree": 0}, "on_each_pair's_order": {"agree": 8, "disagree": 0, "too_close_to_tell": 2}, "mean_difference": 0.318, "mean_absolute_difference_as_percent_of_the_mean_size": 4.9, "mean_absolute_difference_in_changes_between_members_as_percent_of_their_mean_size": 9.3}, "RPBE against r²SCAN": {"on_each_member's_sign": {"agree": 5, "disagree": 0}, "on_each_pair's_order": {"agree": 8, "disagree": 0, "too_close_to_tell": 2}, "mean_difference": -0.306, "mean_absolute_difference_as_percent_of_the_mean_size": 4.7, "mean_absolute_difference_in_changes_between_members_as_percent_of_their_mean_size": 11.3}, "HSE06 against r²SCAN": {"on_each_member's_sign": {"agree": 5, "disagree": 0}, "on_each_pair's_order": {"agree": 8, "disagree": 0, "too_close_to_tell": 2}, "mean_difference": -0.128, "mean_absolute_difference_as_percent_of_the_mean_size": 2.0, "mean_absolute_difference_in_changes_between_members_as_percent_of_their_mean_size": 4.9}}}]}